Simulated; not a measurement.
{"formula": "Ba2Pt4CuZn3", "space_group": "P-4m2", "property": "electric field gradients and quadrupole couplings", "method": {"name": "r²SCAN", "program": "dft", "known_error": "These runs use's own PAW data, which differ from the ground state's."}, "notes": ["The gradients are for atoms at rest. Vzz is the tensor's principal value of largest size. A coupling is the size of eQVzz/h, for the isotope's tabulated quadrupole moment Q (Stone, IAEA, INDC(NDS)-0833, 2021). A site's number counts its element's sites in the structure's order.", "Spin–orbit coupling is left out, which can move the gradients at and beside Pt. In our tests it moved some heavy elements' by next to nothing, and Bi's in Bi₂Se₃ by over half."], "caution": "Some of these results are doubtful; see the notes after them.", "values": {"sites": {"Ba": {"Vzz_1e21_V_per_m2": 2.0, "asymmetry": 0.78, "isotope": "137Ba", "quadrupole_coupling_size_MHz": 11.4, "highest_NQR_line_MHz": 6.25}, "Pt1": {"Vzz_1e21_V_per_m2": 23.3, "asymmetry": 0.0, "Vzz_axis": "along c"}, "Pt2": {"Vzz_1e21_V_per_m2": 21.9, "asymmetry": 0.0, "Vzz_axis": "along c"}, "Pt3": {"Vzz_1e21_V_per_m2": -17.6, "asymmetry": 0.54, "Vzz_axis": "along c (towards a neighbouring Zn)"}, "Cu": {"Vzz_1e21_V_per_m2": -0.35, "asymmetry": 0.0, "isotope": "63Cu", "quadrupole_coupling_size_MHz": 1.86, "highest_NQR_line_MHz": 0.929}, "Zn1": {"Vzz_1e21_V_per_m2": 1.67, "asymmetry": 0.0, "isotope": "67Zn", "quadrupole_coupling_size_MHz": 4.92, "highest_NQR_line_MHz": 1.47}, "Zn2": {"Vzz_1e21_V_per_m2": -5.5, "asymmetry": 0.05, "isotope": "67Zn", "quadrupole_coupling_size_MHz": 16.2, "highest_NQR_line_MHz": 4.86}}}, "structure": {"cell": {"a": 4.359, "c": 10.652}, "sites": [["Ba", "2g", 0, 0.5, 0.2512], ["Pt", "1a", 0, 0, 0], ["Pt", "1b", 0.5, 0.5, 0], ["Pt", "2g", 0, 0.5, 0.6313], ["Cu", "1c", 0.5, 0.5, 0.5], ["Zn", "1d", 0, 0, 0.5], ["Zn", "2g", 0, 0.5, 0.8731]], "relaxed_in": "r²SCAN", "starting_structure": "a calculated one from the Alexandria database"}, "ground_state": {"method": "r²SCAN", "program": "dft", "energy_above_hull_meV_per_atom": 80, "magnetic_order": "none"}, "notes_on_the_results": {"notes": ["By Löwdin's projections in the DFT code, Pt1's d orbitals hold 9.28 electrons, and dxy + dx²−y² − (dxz + dyz)/2 − dz² is −0.07, with z along the axis of Vzz; Pt2's d orbitals hold 9.27 electrons, and dxy + dx²−y² − (dxz + dyz)/2 − dz² is −0.08, with z along the axis of Vzz; Pt3's d orbitals hold 9.31 electrons, and dxy + dx²−y² − (dxz + dyz)/2 − dz² is 0.00, with z along the axis of Vzz. These counts move charge from anions to cations, so they compare only between sites with like neighbours, and to about 0.03 electron. A positive imbalance makes Vzz more positive, but uneven p orbitals, which aren't counted, often outweigh it.", "The gradient at Pt1, Pt2 and Pt3 is what is left of large parts that cancel.", "At Ba, Cu, Zn1 and Zn2, a coarser mesh of k-points may change the gradient by up to a quarter, or by 0.04 × 10²¹ V/m² where it is small.", "We haven't compared a gradient at Pt1, Pt2 and Pt3 with measurement, so the known error doesn't cover it."]}, "run_times": {"this_property": ["r²SCAN single point with electric field gradients (10 atoms, 1,960 k-points): 97 s on 4 vCPUs (Intel Xeon).", "r²SCAN single point with electric field gradients on a coarser k-mesh as a check (10 atoms, 968 k-points): 69 s on 4 vCPUs (Intel Xeon).", "r²SCAN single point (10 atoms, 432 k-points): 48 s on 4 vCPUs (AMD EPYC).", "Together these used 14 vCPU-minutes."]}}